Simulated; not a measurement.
{"formula": "Cs2CuCl4", "space_group": "Pnma", "property": "formation and cohesive energy", "units": {"formation energy": "eV per atom", "cohesive energy": "eV per atom"}, "notes": ["The measured volume is a single paper's, mostly at room temperature, and other papers' can differ from it by 1 or 2%.", "These energies are for 0 K, without zero-point motion, and without spin–orbit coupling unless their method names it.", "The starting structure is a measured one from the Crystallography Open Database, with 28 atoms in the primitive cell.", "The ground states with a U are in r²SCAN+U+rVV10 (U = 3 eV on Cu).", "Each ground state has the lowest of a few collinear magnetic orders, which needn't be the real crystal's.", "A method without structure_from relaxed the crystal itself. Its time sums all of its runs on this crystal, with any search of magnetic orders. A method with structure_from starts from that ground state, whose runs its time leaves out, and so does one with relaxed_again_from, which then relaxes the crystal by its own method. Runs on elements and free atoms, which many crystals share, are mostly left out too. Machines differ, so like runs' times can differ severalfold. K-points are counted before symmetry."], "calculated": {"the local density approximation": [{"method": "LDA", "program": "our DFT code", "notes": ["Its PAW files were made for PBE, and in tests two programs' LDA formation energies typically differed by 0.01 eV per atom, and by 0.02 in oxides."], "values": {"formation energy": -1.559}, "volume_above_measured_percent": -12.0, "magnetic_order": "antiferromagnetic", "vCPU_hours": 3.2, "longest_run": "Our DFT code, LDA single point with band energies (56 atoms, 72 k-points, bands at 47 k-points, spin-polarised): 2.8 min on 16 vCPUs (AMD EPYC)"}], "GGAs": [{"method": "BLYP", "program": "our DFT code", "values": {"formation energy": -1.479}, "volume_above_measured_percent": 16.0, "magnetic_order": "antiferromagnetic", "vCPU_hours": 3.8, "longest_run": "Our DFT code, BLYP single point with band energies (56 atoms, 24 k-points, bands at 59 k-points, spin-polarised): 2.7 min on 16 vCPUs (AMD EPYC)"}, {"method": "PBE", "program": "our DFT code", "values": {"formation energy": -1.431}, "volume_above_measured_percent": 7.0, "magnetic_order": "antiferromagnetic", "vCPU_hours": 3.8, "longest_run": "Our DFT code, PBE single point with band energies (56 atoms, 24 k-points, bands at 32 k-points, spin-polarised): 3.9 min on 16 vCPUs (Intel Xeon)"}, {"method": "PBEsol", "program": "our DFT code", "values": {"formation energy": -1.434}, "volume_above_measured_percent": -3.5, "magnetic_order": "antiferromagnetic", "vCPU_hours": 3.8, "longest_run": "Our DFT code, PBEsol single point with band energies (56 atoms, 24 k-points, bands at 60 k-points, spin-polarised): 5.2 min on 16 vCPUs (Intel Xeon)"}, {"method": "revPBE", "program": "our DFT code", "values": {"formation energy": -1.377}, "volume_above_measured_percent": 19.5, "magnetic_order": "antiferromagnetic", "vCPU_hours": 5.8, "longest_run": "Our DFT code, revPBE single point with band energies (56 atoms, 24 k-points, bands at 63 k-points, spin-polarised): 9.6 min on 16 vCPUs (Intel Xeon)"}, {"method": "RPBE", "program": "our DFT code", "values": {"formation energy": -1.394}, "volume_above_measured_percent": 21.6, "magnetic_order": "ferromagnetic, undecided", "vCPU_hours": 2.7, "longest_run": "Our DFT code, RPBE single point (28 atoms, 24 k-points, spin-polarised, light settings): 57 s on 4 vCPUs (AMD EPYC)"}], "GGAs with dispersion forces": [{"method": "BEEF-vdW", "program": "VASP 6.6.1", "values": {"formation energy": -1.561}, "volume_above_measured_percent": 10.1, "magnetic_order": "antiferromagnetic, undecided"}, {"method": "optB86b-vdW", "program": "VASP 6.6.1", "values": {"formation energy": -1.591}, "volume_above_measured_percent": -3.5, "magnetic_order": "antiferromagnetic, undecided"}, {"method": "optB88-vdW", "program": "VASP 6.6.1", "values": {"formation energy": -1.638}, "volume_above_measured_percent": -2.8, "magnetic_order": "antiferromagnetic, undecided"}, {"method": "PBE+D3", "program": "our DFT code", "values": {"formation energy": -1.501}, "volume_above_measured_percent": -0.5, "magnetic_order": "antiferromagnetic", "vCPU_hours": 4.0, "longest_run": "Our DFT code, PBE+D3 single point with band energies (56 atoms, 24 k-points, bands at 59 k-points, spin-polarised): 6.5 min on 16 vCPUs (Intel Xeon)"}, {"method": "rev-vdW-DF2", "program": "VASP 6.6.1", "values": {"formation energy": -1.553}, "volume_above_measured_percent": -2.7, "magnetic_order": "antiferromagnetic"}, {"method": "revPBE+D3", "program": "our DFT code", "values": {"formation energy": -1.478}, "volume_above_measured_percent": 3.5, "magnetic_order": "antiferromagnetic", "vCPU_hours": 2.6, "longest_run": "Our DFT code, revPBE+D3 single point with band energies (56 atoms, 24 k-points, bands at 59 k-points, spin-polarised): 2.5 min on 16 vCPUs (AMD EPYC)"}, {"method": "rVV10", "program": "VASP 6.6.1", "values": {"formation energy": -1.591}, "volume_above_measured_percent": -3.4, "magnetic_order": "antiferromagnetic, undecided"}, {"method": "vdW-DF-cx", "program": "VASP 6.6.1", "values": {"formation energy": -1.543}, "volume_above_measured_percent": -3.0, "magnetic_order": "antiferromagnetic"}, {"method": "vdW-DF2", "program": "VASP 6.6.1", "values": {"formation energy": -1.673}, "volume_above_measured_percent": 5.5, "magnetic_order": "antiferromagnetic, undecided"}, {"method": "vdW-DF3-opt2", "program": "VASP 6.6.1", "values": {"formation energy": -1.573}, "volume_above_measured_percent": -4.6, "magnetic_order": "antiferromagnetic, undecided"}], "meta-GGAs": [{"method": "LAK", "program": "VASP 6.6.1", "values": {"formation energy": -1.789}, "volume_above_measured_percent": -0.9, "magnetic_order": "antiferromagnetic, undecided"}, {"method": "MS2", "program": "VASP 6.6.1", "values": {"formation energy": -1.526}, "volume_above_measured_percent": 2.0, "magnetic_order": "antiferromagnetic, undecided"}, {"method": "revTPSS", "program": "VASP 6.6.1", "notes": ["In our tests this functional took one or more elements, which it isn't run on, to energies that seem too low by over 0.1 eV per atom. A compound could do the same."], "values": {"formation energy": -1.406}, "volume_above_measured_percent": 4.4, "magnetic_order": "antiferromagnetic, undecided"}, {"method": "r²SCAN", "program": "our DFT code", "values": {"formation energy": -1.661, "cohesive energy": 3.15}, "volume_above_measured_percent": 0.7, "magnetic_order": "ferromagnetic, undecided", "vCPU_hours": 2.6, "longest_run": "Our DFT code, r²SCAN single point with band energies (28 atoms, 48 k-points, bands at 57 k-points, spin-polarised): 72 s on 16 vCPUs (AMD EPYC)"}, {"method": "r²SCAN", "program": "VASP 6.6.1", "values": {"formation energy": -1.656, "cohesive energy": 3.14}, "volume_above_measured_percent": 0.4, "magnetic_order": "antiferromagnetic, undecided"}, {"method": "r²SCAN+D3", "program": "our DFT code", "values": {"formation energy": -1.698}, "volume_above_measured_percent": -2.5, "magnetic_order": "ferromagnetic, undecided", "vCPU_hours": 2.6, "longest_run": "Our DFT code, r²SCAN+D3 single point with band energies (28 atoms, 48 k-points, bands at 57 k-points, spin-polarised): 72 s on 16 vCPUs (AMD EPYC)"}, {"method": "r²SCAN+D4", "program": "our DFT code", "values": {"formation energy": -1.684}, "volume_above_measured_percent": -1.3, "magnetic_order": "ferromagnetic, undecided", "vCPU_hours": 3.4, "longest_run": "Our DFT code, r²SCAN+D4 single point with band energies (28 atoms, 48 k-points, bands at 57 k-points, spin-polarised): 2.7 min on 16 vCPUs (Intel Xeon)"}, {"method": "r²SCAN+rVV10", "program": "our DFT code", "values": {"formation energy": -1.718, "cohesive energy": 3.28}, "volume_above_measured_percent": -4.0, "magnetic_order": "ferrimagnetic, undecided", "vCPU_hours": 3.2, "longest_run": "Our DFT code, r²SCAN+rVV10 single point with band energies (28 atoms, 48 k-points, bands at 73 k-points, spin-polarised): 1.8 min on 16 vCPUs (AMD EPYC)", "notes_on_the_results": {"notes": ["Its ground state is ferrimagnetic by opposed spins, unequal in size or number, on sites that are all alike in the starting structure."]}}, {"method": "SCAN", "program": "VASP 6.6.1", "values": {"formation energy": -1.68}, "volume_above_measured_percent": -1.0, "magnetic_order": "antiferromagnetic, undecided"}], "functionals with a Hubbard U": [{"method": "r²SCAN+U+rVV10", "program": "our DFT code", "is_fitted_to_such_measurements": true, "notes": ["The reference energies of O₂, F₂, Cl₂ and each metal with a U, and most values of U, were fitted to measured formation enthalpies, which may have included this crystal's."], "values": {"formation energy": -1.665}, "volume_above_measured_percent": -3.9, "magnetic_order": "ferrimagnetic, undecided", "vCPU_hours": 6.1, "longest_run": "Our DFT code, r²SCAN+U+rVV10 search for the lowest filling of the orbitals (28 atoms, 4 k-points, spin-polarised, light settings): 14 min on 4 vCPUs (Intel Xeon)", "notes_on_the_results": {"notes": ["Its ground state is ferrimagnetic by opposed spins, unequal in size or number, on sites that are all alike in the starting structure."]}}], "hybrid functionals": [{"method": "B3LYP", "program": "our DFT code", "values": {"formation energy": -1.603}, "volume_above_measured_percent": 11.7, "magnetic_order": "ferromagnetic, undecided", "vCPU_hours": 14, "longest_run": "Our DFT code, B3LYP single point (56 atoms, 2 k-points, spin-polarised): 11 min on 32 vCPUs (AMD EPYC)"}, {"method": "HSE06", "program": "our DFT code", "values": {"formation energy": -1.558}, "volume_above_measured_percent": 5.5, "magnetic_order": "ferromagnetic, undecided", "vCPU_hours": 15, "longest_run": "Our DFT code, HSE06 single point (56 atoms, 2 k-points, spin-polarised): 11 min on 32 vCPUs (AMD EPYC)"}, {"method": "HSE06+D3", "program": "our DFT code", "values": {"formation energy": -1.658}, "volume_above_measured_percent": -3.9, "magnetic_order": "ferrimagnetic, undecided", "vCPU_hours": 16, "longest_run": "Our DFT code, HSE06+D3 single point (28 atoms, 12 k-points, spin-polarised): 6.9 min on 32 vCPUs (AMD EPYC)", "notes_on_the_results": {"notes": ["Its ground state is ferrimagnetic by opposed spins, unequal in size or number, on sites that are all alike in the starting structure."]}}, {"method": "HSEsol", "program": "our DFT code", "values": {"formation energy": -1.565}, "volume_above_measured_percent": -2.4, "magnetic_order": "ferromagnetic, undecided", "vCPU_hours": 50, "longest_run": "Our DFT code, HSEsol relaxation (56 atoms, 2 k-points, spin-polarised, 4 steps): 40 min on 32 vCPUs (AMD EPYC)"}, {"method": "PBE0", "program": "our DFT code", "values": {"formation energy": -1.57}, "volume_above_measured_percent": 5.2, "magnetic_order": "ferromagnetic, undecided", "vCPU_hours": 16, "longest_run": "Our DFT code, PBE0 single point (56 atoms, 2 k-points, spin-polarised): 16 min on 32 vCPUs (AMD EPYC)"}, {"method": "r²SCAN0", "program": "our DFT code", "values": {"formation energy": -1.745}, "volume_above_measured_percent": 0.7, "magnetic_order": "ferromagnetic, undecided", "vCPU_hours": 14, "longest_run": "Our DFT code, r²SCAN0 single point (56 atoms, 2 k-points, spin-polarised): 11 min on 32 vCPUs (AMD EPYC)"}, {"method": "r²SCANh", "program": "our DFT code", "values": {"formation energy": -1.693}, "volume_above_measured_percent": 0.7, "magnetic_order": "ferromagnetic, undecided", "vCPU_hours": 13, "longest_run": "Our DFT code, r²SCANh single point (56 atoms, 2 k-points, spin-polarised): 14 min on 32 vCPUs (Intel Xeon)"}]}, "without_a_value": [{"methods": ["AM05 in VASP"], "why": "It ran, and gave no value of this that we count. Its report says: Elemental Cl couldn't be calculated in AM05, so there is no formation energy."}, {"methods": ["OFR2 in VASP"], "why": "Our set-up doesn't run it."}]}